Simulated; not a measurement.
{"formula": "Mg4TeSe3", "space_group": "R3m", "property": "point defect", "of": {"defect": "interstitial Te"}, "method": {"name": "r²SCAN+rVV10 supercell at one k-point, searched from several starting structures in PBEsol, corrected for its size, and set against HSE06's band edges", "program": "VASP 6.6.1, with our DFT code for the band edges and the permittivity, and pydefect 0.10.1 for the correction", "known_error": "This sort of defect wasn't checked systematically, but donors' levels deeper than 0.1 eV were 0.4 eV from measured ones on average, and anion vacancies' 0.6 eV; formation energies were 0.5 eV off for Schottky and Frenkel pairs, nearly all in halides, and a like calculation of neutral oxygen vacancies was 0.8 eV off."}, "notes": ["Charges from 0 to −2 were calculated, in a supercell of 56 atoms whose images lie 11.3 Å apart. There, at one mean-value k-point, away from Γ, VASP relaxed 26 defect structures with PBEsol, and then, with r²SCAN+rVV10, the best at each charge that the defect held. A relaxation stops, often at its first step in the second functional, once it is predicted to gain under 4 meV more in the first or 8 meV in the second, and that gain is counted. One that runs out of steps may have up to 50 meV left. The size correction (after Kumagai and Oba) uses a static permittivity of 6.9.", "The remaining notes are on the crystal's structure and ground state.", "The gap in r²SCAN+rVV10 is typically 20 to 30% too narrow, by our tests.", "With spin–orbit coupling a gap in r²SCAN+rVV10 is usually too narrow, so it needn't be nearer the real one than the gap without."], "structure": {"cell": {"a": 4.278, "c": 42.023}, "sites": [["Mg", "3a", 0, 0, 0], ["Mg", "3a", 0, 0, 0.2403], ["Mg", "3a", 0, 0, 0.4936], ["Mg", "3a", 0, 0, 0.7467], ["Te", "3a", 0, 0, 0.3065], ["Se", "3a", 0, 0, 0.0611], ["Se", "3a", 0, 0, 0.5547], ["Se", "3a", 0, 0, 0.8078]], "relaxed_in": "r²SCAN+rVV10", "starting_structure": "a calculated one, made by putting other elements into a structure from the Materials Project or the Crystallography Open Database and relaxing it with the learned potential PET-OMat"}, "values": {"host_band_gap_eV": 2.46, "stable_charges": [0, -2], "further_charges_may_be_stable": true, "transition_levels": [{"charges": "0/-2", "above_valence_band_eV": 1.81, "below_conduction_band_eV": 0.64}], "formation_energy_with_fermi_level_at_valence_band_top_eV": {"0": 2.16, "-1": 4.33, "-2": 5.79}, "formation_energy_with_fermi_level_in_mid_gap_eV": 2.16, "growth_for_these_energies": {"favours_the_defect": "most", "chemical_potentials_from_elements_at_0_K_eV": {"Te": -0.09}, "in_equilibrium_with": ["the phases into which the crystal would decompose, in its place", "solid MgTe from the Materials Project", "solid MgTe₂ from the Materials Project"]}, "opposite_growth": {"chemical_potentials_from_elements_at_0_K_eV": {"Te": -2.06}, "in_equilibrium_with": ["the phases into which the crystal would decompose, in its place", "elemental Mg", "solid MgTe from the Materials Project"], "adds_to_formation_energy_eV": 1.97}, "capture_of_a_carrier": {"charge_before": -2, "captures": "hole", "zero_phonon_line_eV": 1.46, "relaxation_energy_eV": null, "mean_phonon_energy_meV": null, "huang_rhys_factor": null, "classical_barrier_to_nonradiative_capture_eV": null, "emission_peak_if_radiative_eV": null, "emission_width_at_300_K_eV": null}}, "ground_state": {"method": "r²SCAN+rVV10", "program": "our DFT code", "energy_above_hull_meV_per_atom": 37, "magnetic_order": "none"}, "notes_on_the_results": {"notes": ["Aligned by the mean electrostatic potential, HSE06's valence-band top lies 0.28 eV below r²SCAN+rVV10's, and its conduction-band bottom 0.03 eV above r²SCAN+rVV10's, whose gap is 2.15 eV with the supercell's settings. These values leave out spin–orbit coupling, which narrows the ground state's gap by 0.27 eV. Unless it is said below, a deep level stays put while those edges move, so its depth changes by that edge's shift.", "The level (0/−2) takes more than one electron at once (negative U), and there the charge −1 lies 0.36 eV higher.", "At a charge of −2, it has 4 Mg at 2.65 to 2.90 Å, and one Se atom has moved 2.6 Å away from it. At a charge of 0, it has 1 Se at 2.61 Å, 3 Mg at 2.67 to 3.02 Å and 1 Te at 3.22 Å, and one Mg atom has moved 1.1 Å away from it.", "These energies put the crystal 37 meV per atom above its competing phases of other formulas, so it is taken as level with them, which narrows the chemical potentials' range or fixes them. From its element at 0 K, whatever else that would form, it costs 0.09 eV less.", "At a charge of −2 the defect can capture a hole from the valence-band top, which frees 1.46 eV. The energy that the atoms then give to phonons is uncertain, since before they move the captured carrier may lie partly in a band, so it isn't given, and nor is what follows from it. Any error in HSE06's gap passes into these energies. This capture is at the level (−1/−2), 1.46 eV above the valence-band top and 1.00 eV below the conduction-band bottom. That isn't among the levels above, since the state at a charge of −1 misses being stable by 0.36 eV where it comes nearest. In that state, with one unpaired electron and 75% of the atoms' spin on one Te and one Se, it has 3 Mg at 2.66 to 2.84 Å and 1 Se at 2.97 Å, and one Se atom has moved 2.0 Å away from it.", "No run was made at a positive charge, since the search stops where PBEsol shows no level of the defect's own for more holes, so such a state isn't ruled out. At charges of 0 and −2, seven of the structures began with this Te exchanged with a nearby Se. Low-lying results were relaxed at neighbouring charges too. The promising ones were relaxed with r²SCAN+rVV10 too, and were to count only where they lay over 0.05 eV below the best other structure. In VASP's runs with r²SCAN+rVV10, those led to a lower structure than the rest of the search did, by 0.06 eV at −1 and 1.86 eV at −2. At −1 and −2 this Te has taken the place of one Se, and lies 0.65 to 1.05 Å from that site. So the defect is there really Te on Se's site, with an interstitial Se 2.97 to 3.26 Å away. At −2 that Se has 6 Mg at 2.67 to 2.73 Å, 2 Se at 3.17 Å and 1 Te at 3.26 Å. No barrier between the forms was calculated, so a higher one may persist, with other levels. Not every stable charge has that form, and a level between two forms holds only in equilibrium, since the atoms have to change places. At 0 a structure with this Te sharing Se's site and one with it sharing Mg's site are about equally low, so which of them the defect takes is uncertain. At −1 a structure with this Te on Se's site and one with it sharing Se's site are about equally low, so which of them the defect takes is uncertain. Once this Te has the site of one Se, and that atom lies about 4.6 Å away or more, the two are taken as separate defects, and aren't counted here. Those may together cost less.", "Each charge's spin was chosen at a k-point that splits degenerate levels, and in PBEsol unless another came close there, so a higher one may be the true one. Only its likeliest places were calculated, so a lower one may have been missed. Only the nearest neighbours are listed, so longer bonds may be left out. HSE06 often makes so wide a gap too narrow, by a few tenths of an eV or, in the widest, by over 2 eV, so levels may lie further from one edge or both than is given, and one just inside the true gap may be missed. The edges' error also passes into the formation energies of charged states, and of those with a shallow or localised carrier."]}, "run_times": {"this_property": ["Our DFT code, r²SCAN single point, 2 runs (8 atoms): 5 s (49 k-points) and 6 s (196 k-points) on 4 vCPUs (AMD EPYC 9R45).", "Our DFT code, r²SCAN single point with band energies, 3 runs (8 atoms): from 6 s (49 k-points, bands at 8 k-points) to 15 s (49 k-points, bands at 41 k-points) on 4 vCPUs, summing to 30 s.", "Our DFT code, HSE06 single point with band energies (8 atoms, 49 k-points, bands at 1 k-point): 48 s on 16 vCPUs (Intel Xeon).", "Our DFT code, r²SCAN DFPT Γ-point phonons, permittivity and Born charges with their ground state (8 atoms, 100 k-points, further k-points of its own for the field's response): 5 s on one H100 GPU.", "pydefect, finite-size charge corrections, 18 runs: 2 to 5 s each on 4 vCPUs, summing to 51 s.", "Its runs, timed or not, include those on the perfect crystal, and any on an element, but not those behind its hull of competing phases."]}}